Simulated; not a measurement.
{"formula": "Ta5Mo3", "space_group": "C2/m", "property": "relaxed structure and formation energy", "method": {"name": "r²SCAN", "program": "dft", "known_error": "On alloys and other crystals with few anions or none in our tests, it missed measured formation enthalpies by 0.05 eV per atom and volumes by 1.5% on average. Its competing phases and elements may have used any of our builds. Put on one zero, their energies agreed within 0.13 meV per atom in nine of ten, but about one magnetic run in fifty ended in another state."}, "notes": ["A learned potential took the relaxation's first steps, and DFT finished it. No distortion of lower symmetry was looked for, except any that an order of spins or orbitals brings, so the crystal may be unstable against one.", "The values with spin–orbit coupling rest on a further run, with no atom moved. All the others leave it out.", "The hull is built from a list of measured and predicted phases of these elements, in the same method. Most of those were relaxed by a learned potential and then loosely by DFT, which in a few left the potential's cell as it was.", "In our tests the cohesive energies of 22 transition metals missed by 0.4 eV per atom on average, and a compound carries its elements' errors in proportion.", "The states at the Fermi level are averaged over about 0.1 eV.", "A label such as Ta1 counts that element's sites, in the structure's order.", "The formation energy is relative to bcc Ta and bcc Mo."], "caution": "Some of these results are doubtful; see the notes after them.", "values": {"formation_energy_eV_per_atom": -0.156, "energy_above_hull_meV_per_atom": 14, "cohesive_energy_eV_per_atom": 7.24, "band_gap_eV": 0.0, "states_at_fermi_level_per_eV_per_atom": 0.75, "unenhanced_sommerfeld_coefficient_mJ_per_K2_per_mol_of_atoms": 1.78, "density_g_per_cm3": 14.55, "volume_Å3_per_atom": 17.01, "magnetic_order": "none", "formation_energy_with_spin_orbit_eV_per_atom": -0.162, "band_gap_with_spin_orbit_eV": 0.0, "states_at_fermi_level_with_spin_orbit_per_eV_per_atom": 0.76, "dimensions_of_bonding": 3, "is_polar": false, "nearest_neighbours_Å": {"Mo–Mo": 2.74, "Ta–Mo": 2.75}, "neighbours": {"Ta1": "6 Mo (4 at 2.77 and 2 at 3.26 Å) and 8 Ta (4 at 2.89, 2 at 3.22 and 2 at 3.23 Å)", "Ta2": "5 Mo (2 at 2.75, 2 at 2.82 and 1 at 3.35 Å) and 9 Ta at 2.87 to 3.23 Å", "Ta3": "6 Mo (4 at 2.75 to 2.79 and 2 at 3.20 to 3.38 Å) and 8 Ta at 2.87 to 3.22 Å", "Mo1": "10 Ta (8 at 2.75 and 2 at 3.35 Å) and 4 Mo (2 at 3.22 and 2 at 3.28 Å)", "Mo2": "5 Mo (2 at 2.74, 2 at 3.22 and 1 at 3.28 Å) and 9 Ta (6 at 2.77 to 2.82 and 3 at 3.20 to 3.38 Å)"}, "lowest_mixture_of_other_formulas": [{"formula": "Ta3Mo2", "space_group": "R-3m", "share_of_atoms": 0.625, "formation_energy_eV_per_atom": -0.177, "structure_is_from": "Alexandria"}, {"formula": "Ta2Mo", "space_group": "I4/mmm", "share_of_atoms": 0.375, "formation_energy_eV_per_atom": -0.158, "structure_is_from": "Alexandria"}], "energy_above_that_mixture_meV_per_atom": 14}, "structure": {"cell": {"a": 10.292, "b": 3.221, "c": 9.259, "beta": 117.54}, "sites": [["Ta", "2a", 0, 0, 0], ["Ta", "4i", 0.2559, 0, 0.3725], ["Ta", "4i", 0.4957, 0, 0.2564], ["Mo", "2c", 0, 0, 0.5], ["Mo", "4i", 0.2531, 0, 0.8822]], "relaxed_in": "r²SCAN", "before_relaxation": {"source": "a calculated one from the Alexandria database", "space_group": "C2/m", "cell": {"a": 10.295, "b": 3.25, "c": 9.265, "beta": 117.36}, "sites": [["Ta", "2a", 0, 0, 0], ["Ta", "4i", 0.255, 0, 0.3726], ["Ta", "4i", 0.4964, 0, 0.2555], ["Mo", "2c", 0, 0, 0.5], ["Mo", "4i", 0.2529, 0, 0.8813]]}}, "notes_on_the_results": {"notes": ["Another structure of this formula, one from OQMD in space group P4/mmm, lies 14 meV per atom below the crystal. That structure has a formation energy of −0.170 eV per atom and 17.0 Å³ per atom, and is listed with 8 atoms in its primitive cell. On its own mesh of k-points, that structure's gap is zero in r²SCAN.", "No lower state came from starting with parallel or opposed spins."]}, "run_times": {"relaxation_and_ground_state": ["The learned potential PET-MAD, first guess at the structure, which DFT may not use (8 atoms): 10 s on 4 vCPUs (AMD EPYC).", "r²SCAN single point, 3 runs (8 atoms): from 16 s (288 k-points, light settings) to 23 s (80 k-points, spin-polarised) on 4 vCPUs (Intel Xeon), summing to 59 s.", "r²SCAN single point, 10 runs: from 9 s to 22 s (both of those: 8 atoms, 288 k-points, spin-polarised, light settings) on 16 vCPUs (Intel Xeon), summing to 2.4 min.", "r²SCAN relaxation, 2 runs (8 atoms, 6 steps): 11 s (288 k-points) and 26 s (675 k-points) on 16 vCPUs (Intel Xeon).", "r²SCAN single point with band energies (8 atoms, 384 k-points, bands at 463 k-points): 17 s on 16 vCPUs (Intel Xeon).", "r²SCAN single point with density of states (8 atoms, 144 k-points, 1,152-point k-mesh for the density of states): 19 s on 16 vCPUs (Intel Xeon).", "r²SCAN+SOC single point with density of states (8 atoms, 144 k-points, 1,152-point k-mesh for the density of states): 32 s on 16 vCPUs (Intel Xeon).", "Together these used 70 vCPU-minutes."]}}